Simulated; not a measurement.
{"formula": "Ca3IrO6", "space_group": "R-3", "property": "Bader charges", "method": {"name": "r²SCAN, with Bader's analysis of the density", "program": "our DFT code", "known_error": "In our tests on over 100 crystals, our DFT code's and VASP's mean charges of an element differed by 0.01 e in the median, and by about 0.3 e at most, in perchlorates, where our DFT code's match a calculation with all the electrons."}, "notes": ["A Bader charge is not an oxidation state: in a salt it's usually smaller, and in an alloy it also counts how the atoms share the space.", "Our own script averages the atoms' charges, and gives any maximum of the density on a bond between two like atoms of a non-metal or metalloid to those atoms.", "The values leave out spin–orbit coupling.", "The remaining notes are on the crystal's structure and ground state.", "With spin–orbit coupling a gap in r²SCAN is usually too narrow, so it needn't be nearer the real one than the gap without.", "The magnetic orders were compared without spin–orbit coupling, which is strong on Ir, and can change which is lowest.", "r²SCAN can choose the wrong magnetic order, or give one to a crystal that really has none."], "caution": "The crystal's structure or ground state is in some doubt; see the notes after the results.", "structure": {"cell": {"a": 9.362, "c": 10.914}, "sites": [["Ca", "18f", 0.042, 0.2697, 0.204], ["Ir", "3a", 0, 0, 0], ["Ir", "3b", 0, 0, 0.5], ["O", "18f", 0.027, 0.1786, 0.8956], ["O", "18f", 0.027, 0.1861, 0.4035]], "relaxed_in": "r²SCAN", "starting_structure": "a calculated one from the Open Quantum Materials Database"}, "values": {"mean_charges_e": {"Ca": 1.59, "Ir": 2.29, "O": -1.18}, "mean_basin_volumes_Å3": {"Ca": 12.0, "Ir": 10.7, "O": 15.2}}, "ground_state": {"method": "r²SCAN", "program": "our DFT code", "energy_above_hull_meV_per_atom": 0, "magnetic_order": "ferrimagnetic"}, "notes_on_the_results": {"notes": ["The remaining notes are on the crystal's structure and ground state.", "Its opposed Ir moments are equal, as in an antiferromagnet, and it counts as ferrimagnetic only because no symmetry relates their sites.", "Without a U, the gap in r²SCAN of a compound with moments on an open d shell can be several times too narrow."]}, "run_times": {"this_property": ["Our DFT code, r²SCAN single point with Bader charges (20 atoms, 128 k-points, spin-polarised): 25 s on 16 vCPUs (Intel Xeon)."]}}